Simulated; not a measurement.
{"formula": "La4N2S3", "space_group": "C2/c", "property": "spin–orbit splittings at the band edges", "method": {"name": "r²SCAN with spin–orbit coupling", "program": "dft", "known_error": "In our tests on 11 semiconductors with no atom heavier than tellurium, r²SCAN's split-off energies were typically 5% under the measured ones (in Carrier and Wei, arXiv:cond-mat/0403409), while its gaps are usually too narrow, and its spin splittings have had only one test against measurement (Sakano et al., arXiv:1205.3005)."}, "notes": ["The bands, and so the gap, were made self-consistent with spin–orbit coupling, with no atom moved.", "The crystal has an inversion, which with time reversal keeps every level twofold, so no band's spins are split.", "Coordinates of k are in the reciprocal axes of the conventional cell.", "The remaining notes are on the crystal's structure and ground state.", "The gap in r²SCAN is typically 20 to 30% too narrow, by our tests."], "values": {"r²SCAN_gap_without_the_coupling_eV": 2.02, "r²SCAN_gap_with_the_coupling_eV": 2.02, "valence_top_at": "near k = (0.75, 0.33, 0.17)", "conduction_bottom_at": "near k = (0, 0.5, 0)", "valence_spin_splitting_meV": 0, "valence_spin_splitting_coefficient_α_eV_Å": 0, "conduction_spin_splitting_meV": 0, "conduction_spin_splitting_coefficient_α_eV_Å": 0}, "structure": {"cell": {"a": 12.999, "b": 10.131, "c": 6.498, "beta": 90.67}, "sites": [["La", "8f", 0.1226, 0.1774, 0.4675], ["La", "8f", 0.1608, 0.4183, 0.9333], ["N", "8f", 0.2038, 0.3739, 0.5874], ["S", "4e", 0, 0.4021, 0.25], ["S", "8f", 0.1177, 0.1303, 0.972]], "relaxed_in": "r²SCAN", "starting_structure": "a calculated one from the Alexandria database"}, "ground_state": {"method": "r²SCAN", "program": "dft", "energy_above_hull_meV_per_atom": 0, "magnetic_order": "none"}, "notes_on_the_results": {"notes": ["Without the coupling, neither edge is a threefold level that lies clear of the other bands, so no split-off energy is given."]}, "run_times": {"this_property": ["r²SCAN+SOC single point with band energies (18 atoms, 24 k-points, with a search for the band edges over many further k-points): 22 s on 16 vCPUs (AMD EPYC)."]}}